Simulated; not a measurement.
{"formula": "NbSeI", "space_group": "R3m", "property": "band gap and magnetic moments under pressure", "method": {"name": "r²SCAN+rVV10, from cells of slightly less and more volume with the shape and atoms relaxed, at 0 K", "program": "dft", "known_error": "In our tests of r²SCAN on nine mostly stiff crystals without moments, the gap's dE/d ln V was on average 1.0 eV from the measured one and its dE/dP 7 meV per GPa, though a soft crystal's error per GPa can be many times that, and those tests say nothing of a magnet's slopes."}, "notes": ["The slopes leave out spin–orbit coupling, which can change them.", "The remaining notes are on the crystal's structure and ground state.", "Without a U, the gap in r²SCAN+rVV10 of a compound with moments on an open d shell can be several times too narrow.", "r²SCAN+rVV10 can choose the wrong magnetic order, or give one to a crystal that really has none."], "caution": "Some of these results are doubtful; see the notes after them.", "structure": {"cell": {"a": 7.74, "c": 18.4}, "sites": [["Nb", "3a", 0, 0, 0], ["Nb", "9b", 0.1348, 0.8652, 0.8785], ["Se", "3a", 0, 0, 0.7804], ["Se", "9b", 0.1548, 0.8452, 0.6165], ["I", "3a", 0, 0, 0.2848], ["I", "9b", 0.1626, 0.8374, 0.1165]], "relaxed_in": "r²SCAN+rVV10", "starting_structure": "a measured one from the Crystallography Open Database"}, "values": {"gap_slope_with_pressure_meV_per_GPa": -41.8, "gap_slope_with_log_volume_eV": 1.92, "least_direct_gap_slope_with_log_volume_eV": 0.7, "log_moment_slope_with_log_volume": 0.56, "hydrostatic_bulk_modulus_GPa": 45.9}, "ground_state": {"method": "r²SCAN+rVV10", "program": "dft", "energy_above_hull_meV_per_atom": 0, "band_gap_eV": 0.55, "band_gap_with_spin_orbit_eV": 0.51, "magnetic_order": "ferromagnetic", "kind_of_order_is_decided_in_this_method": false}, "notes_on_the_results": {"notes": ["With 2% less and more volume (steps of 0.02 in ln V), and the shape and atoms relaxed, in the same magnetic order, the pressure changes by +0.97 and −0.87 GPa, which is a bulk modulus of 45.9 GPa. Each 1% of volume changes a by 0.34% and c by 0.32%.", "The r²SCAN+rVV10 gap changes by −39 meV when squeezed and by +38 meV when stretched, so dE/d ln V is 1.92 eV and dE/dP is −41.8 meV per GPa.", "The least direct gap changes by −14 meV when squeezed and by +14 meV when stretched, so its dE/d ln V is 0.70 eV and its dE/dP is −15.3 meV per GPa.", "The integral of the spin density's size, which is 0.21 μB per atom, changes by −1.08% when squeezed and by +1.16% when stretched, so d ln m/d ln V is 0.56. The net moment doesn't change.", "A slope of under 1 eV in the volume is within the method's error, so even its sign is unsure.", "The remaining notes are on the crystal's structure and ground state.", "The crystal's relaxation began in space group F-43m with 12 atoms in the primitive cell, and didn't keep that symmetry.", "The magnetic order is undecided, since the lowest states are too close to rank with confidence."]}, "run_times": {"this_property": ["r²SCAN+rVV10 relaxation in a fixed cell, 5 runs (12 atoms, 5×5×5 k-mesh, spin-polarised): from 22 s (1 step) to 69 s (6 steps) on 16 vCPUs (AMD EPYC), summing to 3.9 min.", "r²SCAN+rVV10 single point with band energies, 3 runs (12 atoms, 5×5×5 k-mesh, spin-polarised): from 18 s (bands at 17 k-points) to 22 s (bands at 18 k-points) on 16 vCPUs (AMD EPYC), summing to 60 s.", "Together these used 78 vCPU-minutes."]}}